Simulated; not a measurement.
{"formula": "CsFeTiSe3", "space_group": "P2_1/m", "property": "plasma frequency and Fermi velocity", "method": {"name": "r²SCAN+rVV10", "program": "The DFT code and BoltzTraP2 26.3.1", "known_error": "In our tests on 28 metals, its plasma frequencies missed the measured ones by 13% in the median and were mostly too high, most of all in the magnets Fe and FeSn, at 1.7 and 2.6 times the measured."}, "notes": ["BoltzTraP2 interpolated the bands from 475 irreducible k-points. The sums over the Fermi surface are at 300 K, without spin–orbit coupling. The plasma frequency is Drude's, unscreened. All electrons are taken to have one mean free path λ, which isn't calculated. Correlations that make electrons heavier are left out.", "These are the figures of the magnetic order that is given, and can change much with that order.", "The remaining notes are on the crystal's structure and ground state.", "Without a U, r²SCAN+rVV10 can turn an insulating sulfide or selenide with moments into a metal, as r²SCAN did GaV₄S₈ in our tests, though most such metals had no gap in HSE06 either.", "r²SCAN+rVV10 can give a metal moments that are too large, or that the real one lacks, and can choose the wrong order.", "r²SCAN puts the magnetic metals Cr, Fe and Co too low in energy beside many of their compounds, so this crystal's energy above the hull may be too high."], "caution": "Some of these results are doubtful; see the notes after them.", "values": {"plasma_frequency_eV": 0.89, "rms_fermi_velocity_1e5_m_per_s": 1.69, "resistivity_times_mean_free_path_1e-16_ohm_m2": 115, "lowest_plasma_frequency_eV": 0.21, "highest_plasma_frequency_eV": 1.21, "resistivity_times_mean_free_path_along_best_axis_1e-16_ohm_m2": 65.7, "resistivity_times_mean_free_path_along_worst_axis_1e-16_ohm_m2": null, "spin_polarisation_of_current_percent": -100}, "structure": {"cell": {"a": 9.271, "b": 3.788, "c": 10.038, "beta": 118.02}, "sites": [["Cs", "2e", 0.0262, 0.25, 0.2544], ["Fe", "2e", 0.5211, 0.25, 0.5951], ["Ti", "2e", 0.4759, 0.25, 0.1405], ["Se", "2e", 0.33, 0.25, 0.8546], ["Se", "2e", 0.668, 0.25, 0.4417], ["Se", "2e", 0.7199, 0.25, 0.8571]], "relaxed_in": "r²SCAN+rVV10", "starting_structure": "a calculated one from the Alexandria database"}, "ground_state": {"method": "r²SCAN+rVV10", "program": "dft", "energy_above_hull_meV_per_atom": 31, "magnetic_order": "ferrimagnetic", "kind_of_order_is_decided_in_this_method": false}, "notes_on_the_results": {"notes": ["The plasma frequency is 1.21 eV along c, 0.93 along b and 0.21 normal to the bc plane, with a root mean square of 0.89.", "The resistivity times λ is 65.7 × 10⁻¹⁶ Ω m² along c, 99.3 along b and 1400 normal to the bc plane, with a harmonic mean of 115. A product of over 999 isn't given as a value, since it is only rough, and the k-mesh's noise can make it far too low.", "The mean plasma frequency is 0.02 eV for the majority spin and 0.89 eV for the minority spin, which add in squares. In these sums the two spins have 0.00 and 0.28 states per eV and atom. With one relaxation time, the current's spin polarisation is 100%, in favour of the minority spin.", "In this method it has few carriers, whose number rests on a slight overlap of the bands, so these figures are only rough.", "The remaining notes are on the crystal's structure and ground state.", "The magnetic order is undecided, since the lowest states are too close to rank with confidence."]}, "run_times": {"this_property": ["r²SCAN+rVV10 single point with band energies, 5 runs (12 atoms, 320 k-points, spin-polarised): from 40 s (bands at 72 k-points) to 2.1 min (bands at 320 k-points) on 16 vCPUs (Intel Xeon), summing to 6.9 min.", "BoltzTraP2, band interpolation and Boltzmann transport, 3 runs (12 atoms, 10 bands): from 3 s (72 irreducible k-points) to 5 s (475 irreducible k-points) on 4 vCPUs (AMD EPYC), summing to 12 s.", "Together these used 1.9 vCPU-hours."]}}